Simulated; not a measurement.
{"formula": "NaNb3O8", "space_group": "Pmmn", "property": "large polarons", "method": {"name": "r²SCAN, by Fröhlich's model and Feynman's solution of it, from the band masses, the Born charges and the vibrations at Γ", "program": "dft", "known_error": "In our tests on six simple semiconductors and halides, the electrons' coupling lay within 20% of the value that follows from measurements in five (listed by Devreese, arXiv:cond-mat/0004497) and was half of it in CuCl (whose measured phonon we took from memory), and holes, edges of d or f bands and compounds of Pb, Bi or Po weren't tested."}, "notes": ["Masses are in electron masses, at the polar phonons' energy from each band edge, and α is the Fröhlich coupling. The model leaves out short-range forces, which can trap a carrier whatever its α.", "Here k is in the reciprocal vectors of the cell that is given.", "The remaining notes are on the crystal's structure and ground state.", "A real form can lie above another if it is made at high pressure or temperature. DFT can also misrank two forms, as r²SCAN puts rutile above anatase, and hcp Co above bcc.", "In a wide-gap oxide of Ti, V, Nb, Ta, Mo or W, the gap in r²SCAN is typically 0 to 15% below the measured edge of absorption, by our tests."], "structure": {"origin_choice": 2, "cell": {"a": 3.78, "b": 8.802, "c": 10.251}, "sites": [["Na", "2a", 0.25, 0.25, 0.0693], ["Nb", "2b", 0.25, 0.75, 0.4813], ["Nb", "4e", 0.25, 0.0564, 0.7501], ["O", "2a", 0.25, 0.25, 0.577], ["O", "2a", 0.25, 0.25, 0.8441], ["O", "4e", 0.25, 0.578, 0.8758], ["O", "4e", 0.25, 0.5895, 0.3038], ["O", "4e", 0.25, 0.5924, 0.5943]], "relaxed_in": "r²SCAN", "starting_structure": "a calculated one from the Materials Project"}, "values": {"electron_frohlich_coupling": null, "electron_polaron_binding_meV": null, "electron_polaron_mass_m_e": null, "hole_frohlich_coupling": 5.62, "hole_polaron_binding_meV": null, "hole_polaron_mass_m_e": null, "mean_longitudinal_polar_phonon_meV": 74}, "ground_state": {"method": "r²SCAN", "program": "dft", "energy_above_hull_meV_per_atom": 23, "magnetic_order": "none"}, "notes_on_the_results": {"notes": ["ε∞ is 3.96 and ε₀ is 16.5, and 1/ε∞ − 1/ε₀, as a mean over directions, is 0.188. The longitudinal polar modes that screen most lie between 34 and 120 meV. One mean stands for them only roughly.", "Electrons, at the zone-boundary point k = (0, 0, 0.5): by our interpolation, one of their bands is flat, or curves the other way, in some direction, so no mass is given, and the model isn't applied.", "Holes, at the zone-boundary point k = (0.5, 0.5, 0.5): the conductivity mass is 5.4, and α uses ⟨√m⟩² = 4.4, over 2 bands. Summed over the polar modes, α is 5.62, and with a mean phonon of 73 meV the length √(ħ/2mω) is 3.4 Å. The polaron is bound by 450 meV, and its mass is 34. With the band's anisotropy, the coupling adds to the polaron's mass, to first order, as α = 6.25 would in a round band. The bands' mixing, which is left out, would make the polaron heavier. By direction and band, the masses run from about 2.5 to 9.4 or more, so one mass stands for them only roughly. The polaron's binding and mass count as no value, since so strongly coupled a carrier may well trap itself and hop, which a large polaron's model doesn't describe. Another valley at Γ, 0.14 eV further from the gap, is left out.", "Each band within 0.12 eV of an edge is calculated out to 0.4 Å⁻¹ from it, and interpolated smoothly between the calculated directions. The conductivity mass is from the carriers' mean squared speed in those bands, by Boltzmann's weights. Their kT is set to two fifths of the phonons' energy, so that a parabolic band's current would be carried at that energy.", "For the coupling and the range of masses, a band is taken as a parabola in each direction, which understates α and the polaron's mass where it flattens further out. Where it doesn't reach the phonons' energy, the parabola is fitted where it comes nearest to that, and is rough. In the coupling, a split-off band counts by its Boltzmann factor at 300 K, or is left out if it's over 0.04 eV away and flat in some direction. A polaron's mass is the conductivity mass times the factor that Feynman's whole solution gives for the ellipsoid that best fits its band.", "The remaining notes are on the crystal's structure and ground state.", "The crystal lies 23 meV per atom above another structure of this formula, one built by analogy with a form of LiNb₃O₈, in space group P2_1/c."]}, "run_times": {"this_property": ["r²SCAN DFPT Γ-point phonons, permittivity and Born charges with their ground state (24 atoms, 36 k-points, further k-points of its own for the field's response): 6 s on one H100 GPU.", "r²SCAN single point with band energies, 2 runs (24 atoms, 36 k-points, bands at 56 k-points): 8 to 11 s each on 16 vCPUs (Intel Xeon).", "r²SCAN single point with band energies, 2 runs (24 atoms, 36 k-points, bands at 4 k-points): 10 to 11 s each on 4 vCPUs (Intel Xeon).", "r²SCAN single point with band energies (24 atoms, 36 k-points, bands at 169 k-points): 82 s on 4 vCPUs (Intel Xeon).", "Together these used 12 vCPU-minutes and 6 s of an H100."]}}